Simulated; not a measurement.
{"formula": "Ca2La2Pt3", "space_group": "R-3m", "property": "electric field gradients and quadrupole couplings", "method": {"name": "r²SCAN", "program": "dft", "known_error": "These runs use's own PAW data, which differ from the ground state's."}, "notes": ["The gradients are for atoms at rest. Vzz is the tensor's principal value of largest size. A coupling is the size of eQVzz/h, for the isotope's tabulated quadrupole moment Q (Stone, IAEA, INDC(NDS)-0833, 2021). A site's number counts its element's sites in the structure's order.", "Spin–orbit coupling is left out, which can move the gradients at and beside Pt. In our tests it moved some heavy elements' by next to nothing, and Bi's in Bi₂Se₃ by over half."], "caution": "Some of these results are doubtful; see the notes after them.", "values": {"sites": {"Ca": {"Vzz_1e21_V_per_m2": 1.89, "asymmetry": 0.0, "isotope": "43Ca", "quadrupole_coupling_size_MHz": 1.86, "highest_NQR_line_MHz": 0.399}, "La": {"Vzz_1e21_V_per_m2": -4.37, "asymmetry": 0.0, "isotope": "139La", "quadrupole_coupling_size_MHz": 21.8, "highest_NQR_line_MHz": 4.66}, "Pt1": {"Vzz_1e21_V_per_m2": 18.1, "asymmetry": 0.0, "Vzz_axis": "along c (towards a neighbouring La)"}, "Pt2": {"Vzz_1e21_V_per_m2": -4.5, "asymmetry": 0.0, "Vzz_axis": "along c (along its bonds to Ca and La)"}}}, "structure": {"cell": {"a": 5.04, "c": 24.668}, "sites": [["Ca", "6c", 0, 0, 0.3689], ["La", "6c", 0, 0, 0.1203], ["Pt", "3a", 0, 0, 0], ["Pt", "6c", 0, 0, 0.2441]], "relaxed_in": "r²SCAN", "starting_structure": "a calculated one from the Alexandria database"}, "ground_state": {"method": "r²SCAN", "program": "dft", "energy_above_hull_meV_per_atom": 85, "magnetic_order": "none"}, "notes_on_the_results": {"notes": ["By Löwdin's projections in the DFT code, Pt1's d orbitals hold 9.10 electrons, and dxy + dx²−y² − (dxz + dyz)/2 − dz² is +0.12, with z along the axis of Vzz; Pt2's d orbitals hold 9.06 electrons, and dxy + dx²−y² − (dxz + dyz)/2 − dz² is −0.01, with z along the axis of Vzz. These counts move charge from anions to cations, so they compare only between sites with like neighbours, and to about 0.03 electron. A positive imbalance makes Vzz more positive, but uneven p orbitals, which aren't counted, often outweigh it.", "The gradient at Pt1 and Pt2 is what is left of large parts that cancel.", "At Ca and La, a coarser mesh of k-points may change the gradient by up to a quarter, or by 0.04 × 10²¹ V/m² where it is small.", "We haven't compared a gradient at Pt1 and Pt2 with measurement, so the known error doesn't cover it."]}, "run_times": {"this_property": ["r²SCAN single point with electric field gradients (7 atoms, 2,048 k-points): 2.4 min on 4 vCPUs (Intel Xeon).", "r²SCAN single point with electric field gradients on a coarser k-mesh as a check (7 atoms, 1,323 k-points): 1.8 min on 4 vCPUs (Intel Xeon).", "r²SCAN single point (7 atoms, 500 k-points): 45 s on 4 vCPUs (Intel Xeon).", "Together these used 20 vCPU-minutes."]}}